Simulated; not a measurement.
{"formula": "Ag3SiP7", "space_group": "P2_1/m", "property": "spin–orbit splittings at the band edges", "method": {"name": "r²SCAN with spin–orbit coupling", "program": "dft", "known_error": "In our tests on 11 semiconductors with no atom heavier than tellurium, r²SCAN's split-off energies were typically 5% under the measured ones (in Carrier and Wei, arXiv:cond-mat/0403409), while its gaps are usually too narrow, and its spin splittings have had only one test against measurement (Sakano et al., arXiv:1205.3005)."}, "notes": ["The bands, and so the gap, were made self-consistent with spin–orbit coupling, with no atom moved.", "The crystal has an inversion, which with time reversal keeps every level twofold, so no band's spins are split.", "Coordinates of k are in the reciprocal axes of the conventional cell."], "structure": {"cell": {"a": 6.213, "b": 10.989, "c": 6.318, "beta": 106.93}, "sites": [["Ag", "2e", 0.0775, 0.25, 0.31], ["Ag", "4f", 0.3046, 0.6161, 0.6961], ["Si", "2e", 0.6932, 0.25, 0.9455], ["P", "2e", 0.3041, 0.25, 0.731], ["P", "4f", 0.1704, 0.0816, 0.8356], ["P", "4f", 0.1992, 0.6031, 0.2779], ["P", "4f", 0.2837, 0.0806, 0.1957]], "relaxed_in": "r²SCAN", "starting_structure": "a guess, made by putting other elements into another crystal's structure, and relaxing or resizing it with learned potentials"}, "values": {"r²SCAN_gap_without_the_coupling_eV": 0.6, "r²SCAN_gap_with_the_coupling_eV": 0.59, "valence_top_at": "near k = (0.4, 0, −0.6)", "conduction_bottom_at": "near k = (0.23, 0.01, 0.41)", "valence_spin_splitting_meV": 0, "valence_spin_splitting_coefficient_α_eV_Å": 0, "conduction_spin_splitting_meV": 0, "conduction_spin_splitting_coefficient_α_eV_Å": 0}, "ground_state": {"method": "r²SCAN", "program": "dft", "energy_above_hull_meV_per_atom": 23, "magnetic_order": "none"}, "notes_on_the_results": {"notes": ["Without the coupling, neither edge is a threefold level that lies clear of the other bands, so no split-off energy is given.", "The remaining notes are on the crystal's structure and ground state.", "At its size, the gap in r²SCAN is typically 20 to 40% too narrow, by our tests, and can be under half the real one."]}, "run_times": {"this_property": ["r²SCAN+SOC single point with band energies (22 atoms, 40 k-points, with a search for the band edges over many further k-points): 28 s on 16 vCPUs (AMD EPYC)."]}}